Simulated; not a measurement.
{"material": "amorphous Ge₄₄Sb₁₇Se₃₉", "nominal_atomic_percent": {"Ge": 44.0, "Sb": 17.0, "Se": 39.0}, "how_its_cells_were_made": "A learned potential (a NEP) cooled 6 melts of about 100 atoms (starting temperature 1200 K) at 0.7 K/ps, under 0.3 GPa, and another, PET-MAD, annealed them. VASP, in r²SCAN+rVV10 without spin, then relaxed each glass's atoms and volume at 0 K. The melts were cooled under a load, which was chosen to bring six trial glasses near their measured densities. So fast a quench leaves more disorder than a real glass has, and the composition may really crystallise or unmix.", "cell": "Number 6 of 6. One cell's values scatter about the glass's.", "atoms_in_the_cell": {"Ge": 45, "Sb": 18, "Se": 40}, "structure": {"method": "A learned potential's quench, last relaxed in r²SCAN+rVV10 by our DFT code.", "cubic_cell_side_angstrom": 14.104, "positions_angstrom": {"Ge": [[5.34, 3.51, 3.52], [3.28, 12.74, 5.11], [5.21, 1.84, 14.06], [11.51, 3.03, 9.6], [11.75, 5.85, 7.0], [6.09, 13.54, 0.37], [4.5, 4.83, 7.31], [12.89, 11.19, 8.77], [2.75, 3.1, 6.74], [11.72, 0.96, 8.15], [3.08, 12.58, 10.02], [3.39, 9.44, 7.71], [8.82, 10.7, 2.48], [5.61, 4.06, 10.56], [14.08, 5.25, 2.18], [12.42, 8.29, 4.66], [12.31, 11.17, 12.4], [9.84, 2.82, 11.5], [6.74, 0.03, 10.73], [2.1, 0.19, 13.23], [10.18, 6.61, 2.17], [1.14, 13.99, 1.49], [2.94, 1.12, 5.18], [5.81, 9.97, 7.06], [12.97, 13.75, 0.46], [13.35, 7.53, 9.73], [1.09, 6.5, 0.24], [11.12, 9.08, 11.79], [6.23, 6.35, 11.33], [11.05, 12.85, 9.04], [6.39, 11.18, 3.09], [9.88, 5.2, 0.16], [10.79, 12.82, 11.45], [0.79, 1.6, 9.56], [0.05, 10.65, 6.65], [6.92, 8.06, 5.74], [11.16, 2.57, 2.37], [8.6, 0.21, 7.34], [11.93, 10.55, 3.58], [12.19, 6.17, 3.45], [0.41, 3.61, 5.72], [4.62, 11.88, 1.55], [8.63, 8.72, 12.11], [1.71, 2.29, 2.2], [9.46, 12.85, 1.26]], "Sb": [[0.23, 6.19, 7.63], [12.84, 7.02, 12.33], [3.87, 5.88, 1.1], [8.66, 4.81, 5.48], [2.48, 8.58, 2.16], [3.8, 6.84, 12.45], [0.78, 8.26, 5.72], [2.24, 11.84, 2.8], [7.74, 6.61, 13.46], [5.9, 12.17, 5.52], [4.21, 9.65, 0.09], [6.0, 7.87, 1.54], [11.49, 4.13, 5.01], [3.0, 4.48, 10.99], [0.44, 11.29, 10.88], [8.5, 12.97, 12.79], [6.54, 11.04, 9.43], [6.3, 0.95, 6.22]], "Se": [[10.41, 5.01, 8.78], [0.2, 8.64, 0.93], [5.37, 13.4, 8.65], [6.35, 3.59, 8.3], [14.01, 0.4, 7.71], [6.14, 3.7, 1.14], [8.57, 1.22, 9.52], [3.62, 6.22, 9.05], [9.41, 2.94, 0.62], [13.32, 12.08, 5.02], [6.58, 2.31, 12.02], [1.13, 8.82, 10.47], [4.36, 1.22, 3.22], [11.5, 9.15, 9.3], [4.92, 6.43, 5.64], [13.81, 3.71, 9.79], [7.45, 8.03, 10.04], [9.15, 12.02, 7.81], [3.05, 1.94, 8.9], [7.64, 2.55, 4.41], [9.68, 10.84, 4.64], [7.39, 10.55, 13.07], [11.33, 14.09, 2.37], [7.58, 13.95, 2.33], [11.58, 4.76, 12.64], [13.43, 3.07, 1.26], [8.12, 6.07, 3.29], [0.27, 0.48, 11.64], [3.81, 12.9, 12.37], [12.42, 11.35, 0.64], [9.93, 8.81, 1.21], [2.98, 2.46, 13.35], [4.07, 10.22, 10.1], [2.28, 11.67, 7.11], [1.54, 5.09, 4.07], [0.65, 1.44, 4.36], [10.94, 0.86, 12.55], [5.34, 9.12, 4.01], [10.69, 7.86, 6.29], [10.47, 1.05, 6.12]]}}, "density": {"method": "The volume that VASP's r²SCAN+rVV10 gave after the learned potential's quench.", "known_error": "It was about 4% under the measured density in 32 chalcogenide glasses and films.", "g_per_cm3": 5.1}, "thermal_conductivity": {"method": "Calculated by the harmonic theory of Allen and Feldman, in r²SCAN+rVV10 without spin, by our plane-wave PAW DFT code. That relaxed the cell's atoms again at its volume, to 0.003 eV/Å, and found its force constants by perturbation theory, at 300 eV and Γ. They were interpolated to 4×4×4 wavevectors. The long-ranged forces of the Born charges are left out in this cell, where the filled and empty levels at that k-point, which may be a defect's, lie within 0.5 eV, and the levels there are smeared by 0.05 eV. A mode's diffusivity sums its couplings to the others by the heat flux, and we gave that sum's delta function a Gaussian's standard deviation of 0.39 meV, which is four spacings of the lower half of the modes. The modes have Bose–Einstein statistics, and the structure is frozen at every temperature. Anharmonicity, the long free paths of sound waves, any electrons' heat and a film's interfaces are left out.", "known_error": "It usually reads low, and it failed its check on changes. For about 35 chalcogenide glasses and films at room temperature, it gave a median of about 0.75 of the measured value, and 0.6 to 1.15 for eight in ten. Most bulk selenides read about 0.7, as did Ge₂Sb₂Te₅, the best-measured film, while one laboratory's films and two Te-rich glasses mostly read high. It followed the changes among bulk Ge–Ga–Se glasses, but among like tellurides it did worse than assuming none. Other temperatures are unchecked, and many such glasses soften or crystallise below 600 K.", "at_300_k_w_per_m_k": 0.198, "along_x_y_and_z_at_300_k_w_per_m_k": [0.182, 0.201, 0.211], "by_temperature_w_per_m_k": {"100 K": 0.179, "150 K": 0.19, "200 K": 0.194, "250 K": 0.197, "300 K": 0.198, "400 K": 0.199, "500 K": 0.2, "600 K": 0.2}}, "run_times": ["r²SCAN+rVV10 relaxation, perturbation theory and Allen–Feldman sums in our DFT code (103 atoms): 1,852 s on 16 vCPUs (AMD EPYC)."]}